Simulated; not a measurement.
{"formula": "HoIn3", "space_group": "Pm-3m", "property": "optical response and colour of a metal", "method": {"name": "r²SCAN", "program": "our DFT code", "known_error": "In our tests on 21 metals, its reflectance near 633 nm missed the measured one by 4 percentage points in the median, but by 19 to 28 in copper, TiN and AuAl₂, and in an earlier test by 38 in VN."}, "notes": ["The spectrum is that of independent particles, without local fields or spin–orbit coupling. The free electrons' damping isn't calculated, but taken as 0.1 eV. The transitions between bands are smeared by 0.1 eV, and their lifetimes, which would smooth peaks and dips, are left out.", "A reflectance is a flat surface's at normal incidence, and the colour is that of its mirror reflection in daylight. They and ε are means over polarisations. The film is free-standing and has that mean ε, and the sunlight is AM1.5G. The sphere is far smaller than the wavelength, and a value for a range is a mean over photon energy.", "The 4f electrons of Ho are held in the core, so every transition from or to them is missing.", "The lowest plasmon is taken as the first energy at which ε₁ rises through zero with an ε₂ under 2, or under 5 if that zero is sharp. The strongest peak of energy loss can lie far higher. Over 8 eV ε₁ often grazes zero, so the plasmon can be many eV wide, and another zero could have counted. Its energy hasn't been tested against measurement.", "The remaining notes are on the crystal's structure and ground state.", "Ho is calculated as trivalent, with its 4f electrons held in the core, so their moment and levels are left out. Its PAW file is pslibrary's, regenerated with an added f projector that was set by agreement with VASP."], "caution": "The crystal's structure or ground state is in some doubt; see the notes after the results.", "values": {"unscreened_plasma_energy_of_free_electrons_eV": 6.52, "lowest_plasmon_eV": 12.32, "interband_onset_eV": null, "reflectance_percent": {"450 nm": 71, "550 nm": 74, "633 nm": 70, "650 nm": 70}, "permittivity_at_633_nm": {"ε1": -15, "ε2": 33}, "interband_ε2": {"0.5 eV": 59, "0.75 eV": 22, "1 eV": 30, "1.25 eV": 43, "1.5 eV": 39, "2 eV": 31, "3 eV": 10, "5 eV": 7.1}, "plasmonic_quality_−ε1/ε2_at_633_nm": 0.47, "colour_CIELAB": {"L*": 88, "a*": -1, "b*": 2, "C*": 3}, "sunlight_absorbed_by_an_opaque_piece_percent": 29, "daylight_through_a_10_nm_film_percent": 16, "absorption_of_a_small_sphere_in_water_um2_per_um3": {"400 to 700 nm": 12, "700 to 1350 nm": 3.6}, "mean_interband_ε2_from_800_to_2500_nm": 35}, "structure": {"cell": {"a": 4.589}, "sites": [["Ho", "1a", 0, 0, 0], ["In", "3c", 0, 0.5, 0.5]], "relaxed_in": "r²SCAN", "starting_structure": "a measured one from the Crystallography Open Database"}, "ground_state": {"method": "r²SCAN", "program": "our DFT code", "energy_above_hull_meV_per_atom": 0, "magnetic_order_without_4f_moments": "none"}, "notes_on_the_results": {"notes": ["With the transitions between bands, the lowest plasmon lies at 12.32 eV, where the mean ε₁ rises through zero and ε₂, with the free electrons' part, is 0.13.", "Up to 8 eV, the mean ε₂ of the transitions between bands has a local peak of 43 at 1.3 eV. It is already over 1 at 0.3 eV, the lowest energy that is looked at, so no onset is given. A clear window, in which it stays under 1 just above the plasmon, is looked for only where the plasmon lies under 5 eV.", "The absorption of a small sphere of it in water has no strong, clear peak between 0.5 and 5 eV, but rises to 67 μm² per μm³ by 5 eV. The sphere's plasmon needs ε₁ near −3.5 and a small ε₂.", "The remaining notes are on the crystal's structure and ground state.", "Learned potentials relaxed some other structures of this formula and put them higher, and DFT didn't calculate them, so one may still be lower."]}, "run_times": {"this_property": ["Our DFT code, r²SCAN single point with independent-particle optics (4 atoms, 686 k-points, 33 empty bands): 1.7 min on 4 vCPUs (AMD EPYC)."]}}